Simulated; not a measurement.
{"formula": "Nb2CTeSe", "space_group": "P3m1", "property": "phonon-limited electrical resistivity", "method": {"name": "An attempt at harmonic phonons and their coupling to the electrons by linear response in PBEsol, with spin–orbit coupling, and then at the Boltzmann equation, whose result our own script scales to the converged plasma energy", "program": "dft"}, "notes": ["Te and Se are ordered here on sites with like surroundings, over which a real sample may mix them at random. The resistivity is the ordered model's. Scattering by disorder is left out, and can far outweigh the phonons', so the disordered alloy's may be many times higher.", "The second relaxation and the linear response have no dispersion forces.", "The second relaxation has no spin–orbit coupling.", "It's in PBEsol since we don't run r²SCAN's linear response with spin–orbit coupling."], "caution": "Some of these results are doubtful; see the notes after them.", "structure": {"cell": {"a": 3.366, "c": 9.425}, "sites": [["Nb", "1a", 0, 0, 0], ["Nb", "1b", "1/3", "2/3", 0.2412], ["C", "1c", "2/3", "1/3", 0.1241], ["Te", "1a", 0, 0, 0.4612], ["Se", "1b", "1/3", "2/3", 0.8139]], "relaxed_in": "r²SCAN+rVV10", "starting_structure": "a calculated one from the Open Quantum Materials Database"}, "values": {"resistivity_300K_microohm_cm": null}, "ground_state": {"method": "r²SCAN+rVV10", "program": "dft", "energy_above_hull_meV_per_atom": 0, "magnetic_order": "none"}, "notes_on_the_results": {"notes": ["No value is given. It is a semimetal or a poor metal, with a plasma energy of 1.5 eV in PBEsol, whose few carriers depend too much on the functional and the mesh.", "The run's numbers follow all the same. They may be far off.", "The DFT code relaxed the crystal again in PBEsol, where its volume is 3.0% smaller. Linear response gave its harmonic phonons and their coupling to the electrons, with spin–orbit coupling, on a mesh that stands for a supercell 15 Å wide. The electrons' smearing of 0.4 eV, with which the phonons were calculated, can hide a weak charge-density wave. For the sums over the Fermi surface, the phonons and their coupling were interpolated onto a much denser mesh.", "By the Boltzmann equation, phonons give a perfect crystal 74.5 μΩ cm at 300 K, as the inverse of its mean conductivity. It is 54.3 in the plane of a and b, and 291 along c.", "Carriers, in PBEsol: a plasma energy of 1.47 eV, 0.12 states per eV per atom at the Fermi level, and a root mean square speed of 0.36 × 10⁶ m/s. The plasma energy is a root mean square over directions. It is 1.72 in the plane of a and b, and 0.731 along c. The density of states is averaged over much less than 0.1 eV, and a mean over that range differs from it.", "Scattering: λ = 0.15, and λ_tr = 0.15 with each collision counted by how much it turns the current. Half of λ_tr comes from phonons under 20.2 meV. The lifetime, by Drude's formula, is 30.4 fs.", "In μΩ cm, the resistivity is 1207 λ_tr over the square of the plasma energy in eV, times 0.92 for how fully 300 K excites the phonons, and times 0.98 for the rest: the current favours the states that scatter least, and the bands change within kT of the Fermi level. With only the temperature and the phonons' excitation changed, as in Ziman's formula, it rises by 0.386% per K at 300 K, and falls to 9.33 μΩ cm at 77 K, where that formula errs high. Half of the resistivity at 77 K comes from phonons under 18.9 meV.", "The mean free path, weighted by the current, is 13.7 nm. A square wire 8 nm wide along a, the best of three directions at right angles, would have 115 μΩ cm, if its walls scatter every electron diffusely. Wires in other directions may differ: in our two tests on cubic metals, they gave up to 7% more in NiAl, and about twice as much in ReO₃.", "By Drude's formula, the resistivity is scaled from the plasma energy on the Fermi surface's mesh to the converged one. The mean free path isn't scaled, and its change with the mesh isn't given. With an eighth of the points on the mesh for the Fermi surface, the resistivity comes out within 1%, and the wire's differs by under 1%. The full mesh's density of states is within 3% of the converged one. The phonons' own mesh wasn't refined. At q = (0, 0, 0.5) and q = (0.5, 0, 0.5) in the reciprocal axes of the cell that is given, where a distortion would double the primitive cell, the phonons are merely interpolated, so an instability there could be missed."], "on_the_method": {"known_error": "In our tests on 16 heavy metals it gave 0.6 to 1.3 times the measured resistivities, and typically 0.85 times. Those runs had passed the checks that this one failed."}}, "run_times": {"this_property": ["PBEsol single point (5 atoms, 144 k-points): 7 s on 4 vCPUs (Intel Xeon).", "PBEsol relaxation, 2 runs (5 atoms): 21 s (484 k-points, 7 steps) and 31 s (1,125 k-points, 5 steps) on 4 vCPUs (Intel Xeon).", "PBEsol+SOC DFPT electron–phonon coupling with its ground state, Boltzmann resistivity and Eliashberg equations (5 atoms, 288 k-points, 36-point q-mesh, 7,776-point fine k- and q-mesh): 1.8 h on 60 vCPUs (Intel Xeon).", "Together these used 107 vCPU-hours."]}}